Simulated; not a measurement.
{"formula": "Sr6Bi2SbP", "space_group": "P2_1/c", "property": "band gap", "method": {"name": "HSE06, without phonons or spin–orbit coupling, but for the values that name the coupling", "program": "dft", "known_error": "In our tests on 56 compounds of Tl, Pb or Bi, HSE06 without spin–orbit coupling missed the measured gap by 0.5 eV on average, and was usually too wide."}, "notes": ["The change that spin–orbit coupling makes to the gap is from HSE06 made self-consistent with it.", "In our tests on 16 gaps under 4 eV, HSE06 with the coupling was 0.2 eV narrower than measured on average, and it can be 1 eV narrower in an ionic crystal."], "structure": {"cell": {"a": 8.026, "b": 8.592, "c": 13.94, "beta": 124.91}, "sites": [["Sr", "4e", 0.1341, 0.182, 0.438], ["Sr", "4e", 0.2558, 0.7004, 0.4325], ["Sr", "4e", 0.3921, 0.0618, 0.2594], ["Bi", "4e", 0.2242, 0.0768, 0.7485], ["Sb", "2a", 0, 0, 0], ["P", "2d", 0.5, 0, 0.5]], "relaxed_in": "r²SCAN+rVV10", "starting_structure": "a calculated one from the Alexandria database"}, "values": {"band_gap_eV": 1.05, "gap_type": "direct", "valence_top_at": "Γ", "conduction_bottom_at": "Γ", "least_direct_gap_eV": 1.05, "band_gap_with_spin_orbit_eV": 0.79, "least_direct_gap_with_spin_orbit_eV": 0.79}, "ground_state": {"method": "r²SCAN+rVV10", "program": "dft", "energy_above_hull_meV_per_atom": 45, "band_gap_eV": 0.95, "band_gap_with_spin_orbit_eV": 0.74, "magnetic_order": "none"}, "notes_on_the_results": {"notes": ["The coupling changes the ground state's gap by at most a third, and on average narrows its direct gaps by under a third of the least one, so the bands are taken not to be inverted by it."]}, "run_times": {"this_property": ["HSE06 single point with band energies, 2 runs (20 atoms, bands at 7 k-points): 33 s (18 k-points) and 33 s (12 k-points) on 32 vCPUs (AMD EPYC).", "HSE06 single point with band energies (20 atoms, 4 k-points, bands at 5 k-points): 27 s on 16 vCPUs (AMD EPYC).", "HSE06+SOC single point (20 atoms, 12 k-points): 89 s on 32 vCPUs (AMD EPYC).", "Together these used 90 vCPU-minutes."]}}